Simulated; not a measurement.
{"formula": "Pd2Al", "space_group": "Pnma", "property": "relaxed structure and ground state", "method": {"name": "optB88-vdW", "program": "VASP 6.6.1", "in_general": "The crystal is relaxed with density functional theory in VASP, a plane-wave PAW code, using optB88-vdW, a nonlocal van der Waals functional, with spin. DFT starts from a learned potential's guess (PET-MAD or PET-OMat) where that lies near the starting structure, and from the starting structure too where the guess goes far. A few collinear magnetic orders are tried wherever a moment survives, and the relaxation keeps the starting symmetry unless such an order lowers it. All this is at 0 K, for perfectly ordered crystals, without zero-point energy, spin–orbit coupling or a Hubbard U. VASP gives the energies, forces and stresses, and our own optimiser moves the atoms and the cell, with the stress corrected for the finite cutoff."}, "values": {"volume_Å3_per_atom": 14.7, "density_g_per_cm3": 9.03, "formation_energy_eV_per_atom": -0.826, "band_gap_eV": 0.0, "magnetic_order": "none"}, "structure": {"cell": {"a": 5.498, "b": 4.086, "c": 7.854}, "sites": [["Pd", "4c", 0.0406, 0.25, 0.2087], ["Pd", "4c", 0.1644, 0.25, 0.5666], ["Al", "4c", 0.2001, 0.25, 0.8938]], "relaxed_in": "optB88-vdW", "starting_structure": "a calculated one from the Materials Project", "before_relaxation": {"space_group": "Pnma", "cell": {"a": 5.42, "b": 4.072, "c": 7.813}, "sites": [["Pd", "4c", 0.0426, 0.25, 0.2118], ["Pd", "4c", 0.1658, 0.25, 0.5661], ["Al", "4c", 0.1946, 0.25, 0.8949]]}}, "notes_on_the_results": {"notes": ["Relaxed Pd₂Al: space group Pnma, 12 atoms in the primitive cell, 14.70 Å³ per atom, 9.03 g/cm³", "Neighbours: Pd1 has 5 Al (2 at 2.56, 1 at 2.62 and 2 at 2.88 Å) and 8 Pd at 2.82 to 2.99 Å. Pd2 has 5 Al (4 at 2.56 to 2.58 and 1 at 2.96 Å) and 8 Pd at 2.84 to 2.99 Å. Al has 10 Pd at 2.56 to 2.96 Å. The shortest Al–Al distance is 3.43 Å.", "Formation energy: −0.826 eV per atom, from fcc Pd (space group Fm-3m, ferromagnetic in optB88-vdW, unlike the real metal) and fcc Al (space group Fm-3m).", "Magnetism: no moments. No lower state came from starting with parallel spins.", "Band gap (optB88-vdW): none, so it is a metal. The density of states at the Fermi level, averaged over about 0.1 eV, is 0.40 per eV per atom."]}, "run_times": {"this_calculation": ["VASP, optB88-vdW single point, 4 runs (12 atoms): from 71 s (140 k-points, light settings) to 3.3 min (280 k-points) on 16 vCPUs, summing to 8.5 min.", "The learned potential PET-OMat, finite-difference Hessian to precondition DFT's relaxation (12 atoms): 10 s on 4 vCPUs (AMD EPYC).", "VASP, optB88-vdW relaxation (12 atoms, 120 k-points, 4 steps): 7.5 min on 16 vCPUs (AMD EPYC).", "VASP, optB88-vdW single point with band energies (12 atoms, 240 k-points, bands at 137 k-points): 4.7 min on 16 vCPUs (AMD EPYC).", "Together these used 5.5 vCPU-hours."]}}